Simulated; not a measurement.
{"subject": "Diffusion of one Mn adatom on Cu(110) under 1.5% of biaxial compression", "series": ["Adatoms on Cu(110) under 1.5% of biaxial compression, in which the adatom changes", "Mn adatoms on Cu(110), under strain, in which the biaxial strain changes"], "substrate": "The cell has Cu₈₄ and one adatom, in 9.92 × 10.52 Å at 90°, and is 23.1 Å high. It was cut from the fcc crystal (a = 3.561 Å in r²SCAN+rVV10), with close-packed rows along x, and its lowest 36 atoms are held. The clean slab was relaxed in each semilocal method, also from one random shake, which found nothing lower by over 0.02 eV. No other reconstruction was tried, whatever the real face does.", "method": {"r²SCAN+rVV10": "Plane-wave PAW in the DFT code, with a cutoff of 510 eV (the middle of a smooth one), 3 × 3 k-points centred on Γ, Gaussian smearing of 0.15 eV extrapolated to zero, and a dipole correction. Spin is collinear, with a free moment. Each site and saddle is converged to 0.03 eV/Å on DFT's own forces, and each saddle's DFT curvature along its path is negative or nearly zero, unless a doubt says otherwise. Forces had an SCF tolerance of 1e-6 eV an atom, which is looser than the default. Each energy had the default, and the program's search for lower electronic states.", "PBEsol": "Converged in the same way at its own lattice constant (+0.1%), with a cutoff of 420 eV. Its points began at r²SCAN+rVV10's, and it had no search of its own for other sites or paths.", "RPBE": "Converged in the same way at its own lattice constant (+3.2%), with a cutoff of 420 eV. Its points began at r²SCAN+rVV10's, and it had no search of its own for other sites or paths.", "search": "The learned potential PET-OMat-S v1.0.0, corrected to this case's 20 r²SCAN+rVV10 points, proposed the structures. From 6 unlike places it found 1 site and traced 2 paths between sites, and 2 exchanges with one surface atom, of which DFT followed the lowest if it came within about 0.6 eV of the hops. Every energy here is DFT's, but which sites a saddle joins, and the stability of each point in other directions, rest on that corrected potential.", "left_out": "The energies have no zero-point or thermal part, and no spin–orbit coupling. The cell is neutral, and the surface has no defects but those named."}, "known_errors": ["No measurement on a strained, capped, alloyed or partly covered metal was compared. Against 87 measured barriers on flat faces, mostly of metals, r²SCAN+rVV10's median error is 26% (0.08 eV), more often too high than too low, which misses our mark of 20%. Between cases that share an adatom or a substrate and differ by over 0.1 eV, it has the right order in 169 of 186 pairs, with a mean error of 47% of the mean difference. The measurements have errors too, and those of different laboratories sometimes differ severalfold. On the 67 that all three have, the median errors are 25% in r²SCAN+rVV10, 26% in PBEsol and 19% in RPBE.", "Against 26 measured adsorption energies of metal atoms, nearly all on metals, r²SCAN+rVV10's median error is 26% (0.53 eV; always guessing the measured median gives 15%), and it binds too strongly in 21. That misses our mark of 10%.", "A harder search from other starts, begun on another potential, was made for 24 random cases of this sort. It changed none of 31 barriers by over 0.03 eV, and 2 more had a value in only one of the searches. Rearranged structures are only met by chance, and it met one over 0.1 eV below the usual search's lowest in 1 of those cases. In one its lowest site was 1.6 eV (20%) higher.", "In 15 random cases on flat metals, two more layers with a finer k-mesh and more vacuum changed barriers by a mean of 0.01 eV (2% of their mean size) and at most 0.03 eV, and adsorption energies by a mean of 0.04 eV (1% or less of their mean size) and at most 0.14 eV. In 1 case the larger cell gave no barrier. In one more the two cells' lowest sites were unlike structures, 2.8 eV apart.", "In 11 random cases on flat metals, a wider cell changed barriers by a mean of 0.01 eV (3% of their mean size) and at most 0.07 eV, and adsorption energies by a mean of 0.04 eV (1% of their mean size) and at most 0.11 eV. In one more the two cells' lowest sites were unlike structures, 1.1 eV apart."], "meanings": "An adsorption energy is from the clean slab and the free atom, and is negative where the atom binds. A barrier for hopping is the highest saddle on the lowest route that was found from the adatom's lowest site to a copy of it, less that site's energy. A structure counts as rearranged, and not as a site, if an atom of the slab has left its place, or if the adatom lies over 2 Å below where it would touch the slab from above (by covalent radii). In an exchange the adatom takes a surface atom's place, and that atom becomes the adatom. Its barrier also counts from the lowest site.", "energies_eV": {"barrier for hopping, in the easiest direction": {"r²SCAN+rVV10": 0.149, "PBEsol": 0.175, "RPBE": 0.147}, "barrier for hopping, in any other direction": {"r²SCAN+rVV10": 1.029, "PBEsol": 1.206, "RPBE": 0.955}, "barrier for exchange with a surface atom": {"r²SCAN+rVV10": 0.22, "PBEsol": 0.208, "RPBE": 0.154}, "adsorption energy": {"r²SCAN+rVV10": -3.044, "PBEsol": -3.333, "RPBE": -2.416}}, "agreement_between_methods": ["The barrier for hopping spans 0.028 eV among these 3 methods, or 18% of their mean size.", "The adsorption energy spans 0.917 eV among these 3 methods, or 31% of their mean size.", "Of the easiest hop and exchange, the easiest hop is lower in r²SCAN+rVV10 and PBEsol, while the two lie within 0.02 eV in RPBE.", "They agree on the sign of each energy that more than one of them gives."], "rates_per_second": {"about": "At 25, 100, 250 and 400 °C, for crossing one copy of that saddle from the site that its barrier counts from, by transition-state theory with no tunnelling or recrossing. Every method takes r²SCAN+rVV10's prefactors, which treat the adatom alone, on a held slab, as a quantum harmonic oscillator. The prefactors haven't been checked against measurements, and an error of 0.1 eV in a barrier changes a rate 49-fold at 25 °C and 5.6-fold at 400 °C.", "hopping, in the easiest direction": {"prefactor": "2.0e12, 2.0e12, 2.0e12, 2.0e12 (from vibrations of 2.4, 4.5 and 4.9 THz at the site, and 4.9 and 5.4 THz across the saddle)", "note": "The barrier is under 3 kT from 400 °C in r²SCAN+rVV10 and RPBE. The motion is then no longer by separate hops, and the rate is only a scale.", "r²SCAN+rVV10": "5.9e9, 1.9e10, 7.2e10, 1.5e11", "PBEsol": "2.2e9, 8.5e9, 4.0e10, 9.6e10", "RPBE": "6.4e9, 2.0e10, 7.5e10, 1.6e11", "fastest_over_slowest": "3, 2.4, 1.9, 1.6"}, "hopping, in any other direction": {"prefactor": "3.8e12, 3.8e12, 3.8e12, 3.8e12 (from vibrations of 2.4, 4.5 and 4.9 THz at the site, and 2.7 and 5.1 THz across the saddle)", "r²SCAN+rVV10": "1.5e-5, 4.8e-2, 4.6e2, 7.5e4", "PBEsol": "1.6e-8, 2.0e-4, 9.1e0, 3.5e3", "RPBE": "2.8e-4, 4.8e-1, 2.4e3, 2.7e5", "fastest_over_slowest": "1.7e4, 2.5e3, 2.6e2, 76"}, "exchange with a surface atom": {"prefactor": "2.0e12, 2.0e12, 2.0e12, 2.0e12 (assumed to be that for hopping in the easiest direction, so these rates may be tenfold off or more)", "note": "The barrier is under 3 kT from 400 °C in RPBE. The motion is then no longer by separate hops, and the rate is only a scale.", "r²SCAN+rVV10": "3.7e8, 2.1e9, 1.5e10, 4.4e10", "PBEsol": "6.0e8, 3.0e9, 1.9e10, 5.4e10", "RPBE": "4.9e9, 1.6e10, 6.4e10, 1.4e11", "fastest_over_slowest": "13, 7.8, 4.3, 3.1"}}, "routes_in_r²SCAN+rVV10": {"barrier for hopping, in the easiest direction": "The route runs along the close-packed rows. On the corrected potential the route has 1 move, of 2.5 Å, and advances by (-2.5, 0.0) Å.", "barrier for hopping, in any other direction": "The route runs across the close-packed rows. On the corrected potential the route has 1 move, of 3.5 Å, and advances by (0.0, -3.5) Å.", "barrier for exchange with a surface atom": "On the corrected potential the Cu atom that is pushed out ends 4.5 Å from where the adatom was, across the close-packed rows."}, "sites_and_saddles_in_r²SCAN+rVV10": {"lowest site": {"place": "a hollow of the trough", "nearest_neighbours_A": "1 Cu at 2.52, 2 Cu at 2.55, 2 Cu at 2.56", "height_over_the_clean_slab's_outermost_atom_A": 1.33, "most_displaced_atom_of_the_slab": "Cu, by 0.07 Å", "adatom's_Bader_charge_e": 0.57, "adatom's_Hirshfeld_moment_muB": 4.72, "cell's_moment_muB": 4.96, "change_in_the_work_function_eV": -0.21, "atoms_around_the_adatom_A": "Mn 0.00 0.00 0.00; Cu 0.01 0.00 -2.52; Cu -1.22 -1.82 -1.30; Cu -1.22 1.82 -1.30; Cu 1.24 -1.82 -1.30; Cu 1.24 1.82 -1.30; Cu -2.46 0.00 -2.45; Cu 2.48 0.00 -2.45"}, "saddle of the hop in the easiest direction": {"energy_over_the_lowest_site_eV": 0.149, "place": "a long bridge, in the trough", "nearest_neighbours_A": "2 Cu at 2.38, 2 Cu at 2.67", "height_over_the_clean_slab's_outermost_atom_A": 1.29, "most_displaced_atom_of_the_slab": "Cu, by 0.24 Å", "adatom's_Bader_charge_e": 0.6, "adatom's_Hirshfeld_moment_muB": 4.7, "cell's_moment_muB": 4.9, "change_in_the_work_function_eV": -0.24, "adatom's_rough_share_of_the_motion_along_the_path": 0.92, "atoms_around_the_adatom_A": "Mn 0.00 0.00 0.00; Cu 0.00 -2.00 -1.29; Cu 0.00 2.00 -1.29; Cu 1.22 0.00 -2.38; Cu -1.22 0.00 -2.38; Cu 2.44 -1.77 -1.24; Cu 2.44 1.77 -1.24; Cu -2.44 -1.77 -1.24; Cu -2.44 1.77 -1.24; Cu 0.00 -1.75 -3.76; Cu 0.00 1.76 -3.76"}, "saddle of the hop in another direction": {"energy_over_the_lowest_site_eV": 1.029, "place": "a short bridge, on a row", "nearest_neighbours_A": "1 Cu at 2.42, 1 Cu at 2.43", "height_over_the_clean_slab's_outermost_atom_A": 2.07, "most_displaced_atom_of_the_slab": "Cu, by 0.02 Å", "adatom's_Bader_charge_e": 0.47, "adatom's_Hirshfeld_moment_muB": 5.12, "cell's_moment_muB": 5.29, "change_in_the_work_function_eV": -0.43, "adatom's_rough_share_of_the_motion_along_the_path": 0.97, "atoms_around_the_adatom_A": "Mn 0.00 0.00 0.00; Cu -1.26 0.00 -2.07; Cu 1.26 0.00 -2.07; Cu 0.00 -1.76 -3.24; Cu 0.00 1.76 -3.24; Cu -3.71 0.00 -2.05; Cu 3.72 0.00 -2.05; Cu -1.24 -3.50 -2.06; Cu 1.24 -3.50 -2.06; Cu -1.24 3.51 -2.06; Cu 1.24 3.51 -2.06"}, "saddle of the exchange": {"energy_over_the_lowest_site_eV": 0.22, "nearest_neighbours_A": "1 Cu at 2.41, 1 Cu at 2.44, 1 Cu at 2.52, 1 Cu at 2.70, 1 Cu at 2.76", "height_over_the_clean_slab's_outermost_atom_A": 1.13, "most_displaced_atom_of_the_slab": "Cu, by 0.83 Å", "adatom's_Bader_charge_e": 0.6, "adatom's_Hirshfeld_moment_muB": 4.59, "cell's_moment_muB": 4.67, "change_in_the_work_function_eV": -0.15, "adatom's_rough_share_of_the_motion_along_the_path": 0.29, "atoms_around_the_adatom_A": "Mn 0.00 0.00 0.00; Cu -0.35 -2.26 -0.74; Cu -0.35 2.13 -1.14; Cu 0.91 0.24 -2.33; Cu -1.54 0.21 -2.21; Cu 2.02 -1.53 -1.07; Cu 2.10 1.95 -1.08; Cu -2.72 -1.57 -1.07; Cu -2.80 1.99 -1.10; Cu -0.33 -1.53 -3.56; Cu 3.38 0.21 -2.27; Cu -0.34 1.99 -3.61; Cu 0.94 -3.32 -2.39"}, "end of the exchange": {"nearest_neighbours_A": "2 Cu at 2.54, 1 Cu at 2.55, 1 Cu at 2.56, 1 Cu at 2.57, 1 Cu at 2.61, 1 Cu at 2.66, 1 Cu at 2.72", "height_over_the_clean_slab's_outermost_atom_A": 0.27, "most_displaced_atom_of_the_slab": "Cu, by 2.60 Å, with its neighbours 1 Cu at 2.36, 1 Cu at 2.37, 1 Cu at 2.40, 1 Cu at 2.50, 1 Mn at 2.56 Å", "place": "in the place of the atom that it pushed out", "adatom's_Bader_charge_e": 0.7, "adatom's_Hirshfeld_moment_muB": 4.36, "cell's_moment_muB": 4.56, "change_in_the_work_function_eV": -0.1, "atoms_around_the_adatom_A": "Mn 0.00 0.00 0.00; Cu -2.52 -0.06 -0.29; Cu -1.24 1.68 -1.45; Cu 2.54 0.00 -0.23; Cu 1.51 -1.86 0.88; Cu 1.26 1.69 -1.46; Cu -1.23 -1.81 -1.42; Cu 1.26 -1.82 -1.47; Cu 0.01 -0.07 -2.72; Cu 0.01 3.41 -0.27; Cu 0.04 -3.56 -0.21; Cu -2.47 -0.08 -2.75; Cu 2.50 -0.07 -2.74"}}, "clean_surface": {"work_function_eV": {"r²SCAN+rVV10": 4.38, "PBEsol": 4.43, "RPBE": 4.14}, "top_layer's_d_band_centre_from_the_Fermi_level_eV": {"r²SCAN+rVV10": {"Cu": -2.48}}}, "free_atom": {"moment_muB": {"r²SCAN+rVV10": 5.0, "PBEsol": 5.0, "RPBE": 5.0}}, "run_times": ["r²SCAN+rVV10 relaxation of a bulk metal in the DFT code (1 atoms): 8 s on 8 vCPUs (AMD EPYC).", "r²SCAN+rVV10 relaxation of a clean slab (84 atoms): 403 s on 16 vCPUs (AMD EPYC).", "search for sites and paths on the learned potential PET-OMat-S v1.0.0 (85 atoms): 100 s on 8 vCPUs (Intel Xeon).", "r²SCAN+rVV10 single points that steer the search in the DFT code, 5 runs (85 atoms): 13 to 21 s each on one H100.", "search for sites and paths on the learned potential PET-OMat-S v1.0.0, corrected to the DFT points so far, 3 runs (85 atoms): 141 to 200 s each on 8 vCPUs (AMD EPYC, Intel Xeon).", "r²SCAN+rVV10 points that settle a minimum, and its search for lower states, in the DFT code, 2 runs (85 atoms): 41 to 44 s each on one H100.", "r²SCAN+rVV10 points that settle a saddle, and its search for lower states, in the DFT code, 4 runs (85 atoms): 44 to 72 s each on one H100.", "r²SCAN+rVV10 single point of a clean slab, with the search for lower states, in the DFT code (84 atoms): 34 s on one H100.", "r²SCAN+rVV10 states of a free atom in the DFT code (1 atoms): 39 s on 8 vCPUs (AMD EPYC).", "r²SCAN+rVV10 single points for the adatom's vibrations in the DFT code, 3 runs (85 atoms): 41 to 44 s each on one H100.", "PBEsol relaxation of a bulk metal in the DFT code (1 atoms): 7 s on 8 vCPUs (AMD EPYC).", "PBEsol relaxation of a clean slab, 2 runs (84 atoms): 37 to 321 s each on 16 vCPUs (AMD EPYC).", "PBEsol single point of a clean slab, with the search for lower states, in the DFT code (84 atoms): 442 s on 16 vCPUs (Intel Xeon).", "PBEsol states of a free atom in the DFT code (1 atoms): 10 s on 8 vCPUs (AMD EPYC).", "PBEsol points that settle a minimum, and its search for lower states, in the DFT code (85 atoms): 34 s on one H100.", "PBEsol points that settle a saddle, and its search for lower states, in the DFT code, 4 runs (85 atoms): 34 to 68 s each on one H100.", "RPBE relaxation of a bulk metal in the DFT code (1 atoms): 6 s on 8 vCPUs (AMD EPYC).", "RPBE relaxation of a clean slab, 2 runs (84 atoms): 31 to 713 s each on 16 vCPUs (AMD EPYC, Intel Xeon).", "RPBE single point of a clean slab, with the search for lower states, in the DFT code (84 atoms): 441 s on 16 vCPUs (Intel Xeon).", "RPBE states of a free atom in the DFT code (1 atoms): 13 s on 8 vCPUs (AMD EPYC).", "RPBE points that settle a minimum, and its search for lower states, in the DFT code (85 atoms): 38 s on one H100.", "RPBE points that settle a saddle, and its search for lower states, in the DFT code, 4 runs (85 atoms): 35 to 48 s each on one H100."]}